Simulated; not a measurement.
{"formula": "Ga9As8N", "space_group": "P1", "property": "orbital make-up of the electronic states", "method": {"name": "r²SCAN, with Löwdin's projections of the states", "program": "our DFT code", "known_error": "In our tests on 61 crystals, our DFT code and VASP agreed within 0.05 eV on a centre and 1 point on a share nine times in ten, but another choice of orbitals often changes a share by 10 to 60% of itself, and typically moves a centre by 0.1 eV, or by 0.3 for an early metal's d and 0.7 for a metal's p."}, "notes": ["Our DFT code projects the states on free atoms' orbitals, made orthogonal by Löwdin's method, and our own script averages over energy, so counts and shares are approximate.", "A shell's centre is the mean energy of the middle 80% of its filled states, over all its element's atoms, and its marks are the means around their 10% and 90% points. Its count includes its share of the bonds, so a formally empty shell has one too.", "Energies are from the valence-band top, and states are counted down to −12 eV, or −17 for Ga 4s and As 4s. A shell may have gaps between its marks, so its centre is a mean and needn't be a level. Weight in a distant band can pull a mark far out, and the centre too.", "The shares of the highest filled and the lowest empty state are means over any states that are degenerate with them. Those within 0.3 eV can differ, since a flatter band nearby can outweigh that state.", "The rest of the states lies in shells that aren't named, such as most elements' outer s, or in no orbital, as between the atoms."], "caution": "Some of these results are doubtful; see the notes after them.", "structure": {"cell": {"a": 8.738, "b": 9.577, "c": 15.166, "alpha": 102.21, "beta": 93.15, "gamma": 111.44}, "sites": [["Ga", "1a", 0, 0, 0], ["Ga", "1a", 0.0046, 0.6582, 0.8853], ["Ga", "1a", 0.0896, 0.2882, 0.7372], ["Ga", "1a", 0.1205, 0.9049, 0.5802], ["Ga", "1a", 0.1643, 0.5388, 0.4265], ["Ga", "1a", 0.1877, 0.1665, 0.278], ["Ga", "1a", 0.2261, 0.8054, 0.1299], ["Ga", "1a", 0.2573, 0.0235, 0.8476], ["Ga", "1a", 0.294, 0.4327, 0.9996], ["Ga", "1a", 0.3456, 0.682, 0.6967], ["Ga", "1a", 0.3835, 0.311, 0.5454], ["Ga", "1a", 0.4175, 0.9386, 0.3897], ["Ga", "1a", 0.4638, 0.5593, 0.2158], ["Ga", "1a", 0.4854, 0.2445, 0.0929], ["Ga", "1a", 0.5207, 0.8473, 0.9508], ["Ga", "1a", 0.591, 0.4618, 0.8207], ["Ga", "1a", 0.6028, 0.0892, 0.6613], ["Ga", "1a", 0.6372, 0.7217, 0.506], ["Ga", "1a", 0.6751, 0.3519, 0.3544], ["Ga", "1a", 0.708, 0.9842, 0.2006], ["Ga", "1a", 0.7164, 0.5787, 0.044], ["Ga", "1a", 0.7902, 0.2898, 0.9124], ["Ga", "1a", 0.8506, 0.8737, 0.7852], ["Ga", "1a", 0.8656, 0.5009, 0.6165], ["Ga", "1a", 0.8986, 0.1303, 0.4706], ["Ga", "1a", 0.9281, 0.7557, 0.3127], ["Ga", "1a", 0.9719, 0.387, 0.1681], ["As", "1a", 0.0083, 0.2695, 0.017], ["As", "1a", 0.0762, 0.5372, 0.7386], ["As", "1a", 0.1216, 0.1606, 0.5854], ["As", "1a", 0.1532, 0.7872, 0.4273], ["As", "1a", 0.2053, 0.4217, 0.2744], ["As", "1a", 0.2256, 0.0581, 0.1243], ["As", "1a", 0.2558, 0.6754, 0.9831], ["As", "1a", 0.3109, 0.2982, 0.8475], ["As", "1a", 0.3348, 0.9309, 0.6985], ["As", "1a", 0.3773, 0.5612, 0.5443], ["As", "1a", 0.4137, 0.1907, 0.3911], ["As", "1a", 0.4494, 0.8161, 0.2366], ["As", "1a", 0.5229, 0.1032, 0.9482], ["As", "1a", 0.574, 0.7101, 0.8096], ["As", "1a", 0.6096, 0.3445, 0.662], ["As", "1a", 0.6349, 0.9725, 0.508], ["As", "1a", 0.6669, 0.5995, 0.35], ["As", "1a", 0.703, 0.238, 0.2014], ["As", "1a", 0.7428, 0.8476, 0.0523], ["As", "1a", 0.8306, 0.1243, 0.7749], ["As", "1a", 0.8618, 0.7545, 0.6235], ["As", "1a", 0.9011, 0.3813, 0.4655], ["As", "1a", 0.9273, 0.0107, 0.3174], ["As", "1a", 0.957, 0.633, 0.1599], ["N", "1a", 0.0321, 0.8857, 0.8789], ["N", "1a", 0.4928, 0.4577, 0.0885], ["N", "1a", 0.7791, 0.4998, 0.917]], "relaxed_in": "r²SCAN", "starting_structure": "a calculated one from the Open Quantum Materials Database"}, "values": {"filled_shells": {"Ga 4s": {"electrons_per_atom": 1.0, "centre_eV": -7.12, "lower_mark_eV": -12.2, "upper_mark_eV": -3.6}, "Ga 4p": {"electrons_per_atom": 1.7, "centre_eV": -4.23, "lower_mark_eV": -11.2, "upper_mark_eV": -1.3}, "As 4s": {"electrons_per_atom": 1.4, "centre_eV": -11.06, "lower_mark_eV": -12.9, "upper_mark_eV": -6.5}, "As 4p": {"electrons_per_atom": 3.6, "centre_eV": -3.08, "lower_mark_eV": -6.6, "upper_mark_eV": -1.0}, "N 2p": {"electrons_per_atom": 4.1, "centre_eV": -4.34, "lower_mark_eV": -6.9, "upper_mark_eV": -2.1}}, "shares_within_0.3_eV_of_the_valence_band_top_percent": {"As 4p": 79, "Ga 4p": 16, "N 2p": 3, "Ga 4s": 1, "the rest": 2}, "shares_within_0.3_eV_of_the_conduction_band_bottom_percent": {"Ga 4s": 41, "As 4s": 17, "As 4p": 16, "Ga 4p": 14, "N 2p": 2, "the rest": 12}, "shares_of_the_highest_filled_state_percent": {"As 4p": 83, "Ga 4p": 13, "N 2p": 1, "the rest": 2}, "shares_of_the_lowest_empty_state_percent": {"Ga 4s": 49, "As 4s": 22, "Ga 4p": 11, "As 4p": 6, "the rest": 12}}, "ground_state": {"method": "r²SCAN", "program": "our DFT code", "energy_above_hull_meV_per_atom": 85, "magnetic_order": "none"}, "notes_on_the_results": {"notes": ["What a shell has below the lowest energy that is counted, as in the 2s bands of N, O and F, is left out, so its count can be short. That limit may run through a band here, so the marks and centres of Ga 4p may depend on it.", "At the conduction-band bottom the band is so light that few k-points lie near it, so the shares within 0.3 eV of it may be off by 10 points.", "The remaining notes are on the crystal's structure and ground state.", "In r²SCAN, a gap as narrow as this crystal's is often half the real one, or less."]}, "run_times": {"this_property": ["Our DFT code, r²SCAN single point with density of states (54 atoms, 48 k-points, 196-point k-mesh for the density of states): 49 min on 16 vCPUs (Intel Xeon)."]}}